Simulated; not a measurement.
{"material": "amorphous La₂O₃", "defect": "Cl in place of O", "method": "These results are calculated by density functional theory, in the hybrid HSE06 unless a key names another functional. The film is modelled by 6 periodic cells, with no surface, which were chosen from 9 for a low energy and a wide gap. First the learned potential PET-MAD-S 1.6 quenched them from the melt at about 400 K/ps, with springs to keep hot anions from pairing. r²SCAN then aged each by keeping whichever of over 100 local disturbances lowered it, and r²SCAN+rVV10 relaxed it to zero stress. Plain r²SCAN then relaxed its atoms once more. Each site is a random O atom of a cell. The film only relaxes about the defect, and isn't melted or annealed with it, so an impurity that was there during growth may be bonded otherwise. Our plane-wave PAW DFT code relaxed each charge at fixed volume and spin, first in r²SCAN (500 eV) from distorted starts and from the neighbouring charges' structures, and then in HSE06 (450 eV) from the best of those, at Γ. Spin–orbit coupling and zero-point motion are left out. Charged cells have Kumagai and Oba's correction, and vertical levels that of Gake et al., both in our own code, with the film's dielectric constants from perturbation theory in r²SCAN, at Γ in one to three of its cells.", "known_error": "In our tests, mostly on vacancies, H and main-group guests in oxides and nitrides, a site's thermodynamic level in HSE06 moved by 0.05 eV in VASP at the same structures (root mean square), by 0.2 in a cell four times as large, and by 0.2 with 60% more starts, which moved a mean of six sites by 0.1. Most hardly moved, and a few by 1 eV or more. Those starts moved HSE06's vertical levels by 0.4 eV, and formation energies in both HSE06 and r²SCAN by 0.2, apart from two sites in Si₃N₄. Where we compared them, HSE06's gaps of such cells lay from about 1.5 eV under measured ones (SiO₂ and AlN) to about 1 over (Nb₂O₅), so whether a level near an edge is in a real film's gap isn't settled.", "check_against_measurements": "In HSE06, eleven vertical levels in amorphous oxides were 0.9 eV from measured absorption, photoemission and detrapping energies (root mean square), which misses our bar of 0.6, though an absorption also has the attraction that these leave out. The error in a change was 1.2 eV, against 2.1 for predicting none. HSE06's thermodynamic levels in two silicate glasses failed against redox potentials in melts: under 80% of pairs were in order, and changes were worse than predicting none. A melt compensates each charge and these cells don't, and the errors follow the defect's charge, by about 1 eV for each unit.", "definitions": "A level is the Fermi level at which two relaxed charges are equal in energy, whatever barrier lies between them. A vertical level keeps the atoms of its first charge, and has no attraction between electron and hole. Each method's edges are its own highest filled and lowest empty levels of the same cell with nothing added. They can be tail states, and they and the film's own traps can lie on the miscoordinated atoms that a fast quench leaves. U is the level at which a charge gains an electron less that at which it loses one. It is given only at sites where every carrier is on or beside the defect, so its mean needn't be the difference of the mean levels. A carrier counts as spread if under about half of it lies in a sphere of 15 atoms' volume. So small a cell can't hold a shallow, hydrogen-like state. A state with no unpaired electron is spin-restricted. Each method has its own state of each charge, which is the lowest that it found, except that one with a spread carrier has to be 0.7 eV lower to count, and one with a carrier trapped elsewhere 0.5 eV. Charges that weren't tried can be lower, as the film itself can trap further carriers. A bond is any contact within 0.45 Å of the covalent radii's sum that no third atom bridges at over 80°. Formation energies have the Fermi level at the method's own valence edge, and exchange atoms with Cl₂ molecules and O₂ molecules. They leave out what the glass itself gained, where undoing the defect shows a gain. An atom's spin or share is that in its Voronoi cell.", "charges_tried": ["+1", "0", "−1"], "site": "4 of 6", "place_angstrom": [1.92, 11.98, 4.32], "bonds_of_the_O_that_was_there_in_r2scan": "La at 2.43, La at 2.52, La at 2.52, La at 2.66, La at 2.72 Å", "the_host_cells_atoms_by_number_of_bonds_in_r2scan": {"La": {"5": 1, "6": 29, "7": 12}, "O": {"3": 2, "4": 48, "5": 13}}, "structure_before_relaxing_made_from_the_r2scan_host": {"lattice_angstrom": [[11.757, 0.444, 0.135], [0.454, 12.668, -0.64], [0.139, -0.635, 12.331]], "positions_angstrom": {"La1": [8.71, 5.43, 1.19], "La2": [9.55, 11.95, 7.87], "La3": [7.86, 2.36, 2.75], "La4": [1.95, 3.36, 6.98], "La5": [11.93, 8.4, 2.04], "La6": [4.25, 1.99, 0.21], "La7": [7.84, 1.66, 11.31], "La8": [10.74, 0.7, 5.07], "La9": [5.92, 7.7, 11.26], "La10": [7.96, 8.59, 8.49], "La11": [1.58, 0.22, 9.69], "La12": [5.89, 8.88, 5.01], "La13": [4.77, 3.44, 4.09], "La14": [8.48, 4.96, 9.33], "La15": [11.64, 6.86, 7.69], "La16": [9.58, 9.23, 5.08], "La17": [0.75, 4.05, 10.49], "La18": [1.77, 1.39, 3.23], "La19": [6.97, 2.6, 7.31], "La20": [8.02, 5.66, 5.15], "La21": [7.64, 12.29, 4.85], "La22": [10.27, 7.35, 11.23], "La23": [2.16, 4.77, 1.53], "La24": [5.25, -0.96, 9.1], "La25": [11.74, 10.65, 10.45], "La26": [5.3, 6.48, 2.18], "La27": [1.14, 10.42, 6.13], "La28": [3.4, 10.69, 11.77], "La29": [4.45, 4.34, 10.56], "La30": [5.99, 12.09, 1.92], "La31": [3.02, 10.23, 2.89], "La32": [3.41, 8.79, 8.27], "La33": [8.03, 10.83, 11.3], "La34": [2.44, 7.03, 4.78], "La35": [10.4, 11.67, 1.53], "La36": [8.1, 8.89, 1.88], "La37": [10.56, 2.59, 7.92], "La38": [-0.41, 4.47, 4.18], "La39": [3.42, 0.09, 6.18], "La40": [2.16, 7.85, -0.99], "La41": [11.33, 1.46, 12.9], "La42": [5.42, 6.02, 7.64], "O43": [1.22, 5.28, 5.9], "O44": [2.26, 9.37, 10.19], "O45": [12.27, 3.6, 2.28], "O46": [11.42, 0.79, 2.72], "O47": [8.13, 8.54, 11.21], "O48": [9.83, 7.42, 1.35], "O49": [8.14, 11.16, 1.25], "O50": [3.04, 2.19, 5.17], "O51": [7.15, 7.37, 3.6], "O52": [9.23, 4.46, 3.45], "O53": [9.61, 6.99, 8.87], "O54": [2.68, 3.68, -0.59], "O55": [0.21, 11.49, 8.22], "O56": [11.57, 2.82, 5.55], "O57": [4.14, 5.89, 12.44], "O58": [7.67, 10.12, 3.98], "O59": [8.8, 4.18, 7.06], "O60": [11.78, 2.26, 10.63], "O61": [3.45, 11.12, 7.32], "O62": [9.78, 4.99, 11.3], "O63": [6.14, 4.03, 8.84], "O64": [3.19, -0.22, 2.12], "O65": [0.87, 6.11, 3.08], "O66": [4.05, 6.95, 9.64], "O67": [11.14, 9.86, 0.01], "O68": [1.39, 9.01, 4.0], "O69": [4.2, 7.62, 6.37], "O70": [7.09, 7.39, 6.56], "O71": [13.69, 14.31, 7.12], "O72": [5.5, 10.52, 0.1], "O73": [5.76, 9.51, 9.17], "O74": [6.49, 4.34, 2.66], "O75": [6.12, 1.35, 4.09], "O76": [7.22, -0.28, 10.12], "O77": [0.99, 5.61, 12.44], "O78": [6.4, 1.03, 0.96], "O79": [5.87, 2.76, 11.55], "O80": [8.88, 1.02, 6.71], "O81": [3.78, -0.25, 10.81], "O82": [12.29, 7.08, 9.96], "O83": [5.61, 0.5, 7.2], "O84": [6.84, 6.63, 9.42], "O85": [1.34, 8.31, 6.98], "O86": [6.98, 7.05, 0.62], "O87": [3.42, 2.74, 2.22], "O88": [8.81, 0.43, 3.86], "O89": [9.71, -0.54, 12.38], "O90": [10.12, 6.95, 5.48], "O91": [10.69, 11.2, 5.74], "O92": [6.01, 4.39, 5.95], "O93": [0.95, -0.69, 11.87], "O94": [3.63, 5.39, 3.43], "O95": [8.66, 2.35, 9.26], "O96": [4.29, 8.31, 3.43], "O97": [7.96, 10.53, 6.83], "O98": [9.0, 3.03, 0.78], "O99": [5.02, 11.23, 4.12], "O100": [2.27, 9.46, 0.83], "O101": [10.22, 9.7, 2.94], "O102": [9.67, 10.15, 9.38], "O103": [11.62, 4.51, 8.41], "O104": [2.73, 4.11, 9.02], "Cl105": [1.92, 11.98, 4.32]}}, "gap_in_hse06_ev": 4.81, "gap_in_r2scan_ev": 3.78, "levels": [{"charges": "+1/0", "above_valence_edge_in_hse06_ev": 4.27, "below_conduction_edge_in_hse06_ev": 0.54, "above_valence_edge_in_r2scan_ev": 3.48, "notes_on_hse06": ["Here a carrier lies mainly on the film's atoms beyond the defect's first neighbours at charge 0, in a trap that the film has anyway or that the defect made."]}, {"charges": "0/−1", "above_valence_edge_in_hse06_ev": 4.43, "below_conduction_edge_in_hse06_ev": 0.39, "above_valence_edge_in_r2scan_ev": 3.6, "notes_on_hse06": ["Here a carrier lies mainly on the film's atoms beyond the defect's first neighbours at charge 0 and −1, in a trap that the film has anyway or that the defect made."]}], "gained_by_the_glass_itself_in_r2scan_ev": 0.06, "states_in_hse06": [{"charge": "+1", "unpaired_electrons": 0, "lowest_of_the_charges_tried_at_fermi_levels": "below 4.27 eV", "formation_energy_in_hse06_ev": -1.81, "formation_energy_in_r2scan_ev": -1.09, "correction_included_in_hse06_ev": 0.08, "bonds_of_the_added_Cl": "La at 2.84, La at 2.92, La at 3.08, La at 3.14, La at 3.35 Å", "unpaired_electrons_tried_in_either_method": [0], "starts": {"HSE06": 1, "r²SCAN": 8}, "largest_force_ev_per_angstrom": 0.045, "relaxed_positions_of_atoms_that_moved_over_0.15_angstrom": {"La1": [8.75, 5.49, 0.98], "La2": [9.46, 11.65, 7.88], "La3": [7.61, 2.27, 2.49], "La4": [1.8, 3.37, 6.88], "La6": [4.09, 1.98, 0.21], "La7": [7.65, 1.74, 11.19], "La8": [9.95, 2.11, 5.09], "La11": [1.74, 0.02, 9.71], "La14": [8.75, 4.94, 9.09], "La15": [11.76, 6.96, 7.74], "La16": [9.3, 8.82, 4.99], "La18": [1.56, 1.62, 3.19], "La20": [7.88, 5.37, 4.9], "La23": [2.22, 4.9, 1.45], "La25": [11.72, 10.75, 10.65], "La27": [0.84, 10.1, 6.28], "La35": [10.36, 11.86, 1.83], "La37": [10.82, 2.06, 8.47], "La38": [-0.33, 4.73, 4.02], "O45": [12.24, 3.81, 2.06], "O46": [11.26, 1.11, 2.6], "O47": [8.15, 8.56, 11.52], "O52": [9.29, 3.86, 3.66], "O55": [0.08, 11.63, 8.21], "O56": [12.01, 3.13, 5.15], "O58": [7.54, 10.19, 3.93], "O59": [8.78, 3.71, 6.57], "O62": [9.74, 5.09, 11.17], "O65": [1.02, 6.3, 3.02], "O68": [1.51, 9.07, 4.17], "O70": [7.24, 7.33, 6.5], "O72": [5.34, 10.32, 0.34], "O73": [5.88, 9.46, 9.3], "O74": [6.57, 4.4, 2.87], "O75": [5.98, 1.29, 4.02], "O78": [6.23, 0.98, 0.89], "O79": [5.71, 2.75, 11.58], "O80": [8.83, 0.68, 6.83], "O84": [7.04, 6.63, 9.38], "O85": [1.6, 8.21, 7.08], "O88": [8.67, 0.63, 3.9], "O89": [9.72, -0.5, 12.55], "O90": [9.93, 6.66, 5.09], "O91": [10.51, 9.76, 6.67], "O97": [7.57, 10.55, 6.88], "O98": [8.84, 3.12, 0.61], "O99": [4.82, 11.2, 4.18], "O102": [9.64, 10.11, 9.65], "O103": [11.44, 4.3, 8.41], "Cl105": [1.17, 12.13, 4.32]}}, {"charge": "0", "unpaired_electrons": 1, "carriers": "some trapped elsewhere in the film", "lowest_of_the_charges_tried_at_fermi_levels": "above 4.27 eV and below 4.43 eV", "formation_energy_in_hse06_ev": 2.46, "formation_energy_in_r2scan_ev": 2.4, "bonds_of_the_added_Cl": "La at 2.83, La at 2.90, La at 3.00, La at 3.06, La at 3.49 Å", "atoms_with_most_spin": [{"atom": "La27", "spin": 0.19, "from_the_added_atom_angstrom": 2.8, "bonds": "O at 2.21, O at 2.31, O at 2.43, O at 2.60, Cl at 2.83 Å"}, {"atom": "La16", "spin": 0.12, "from_the_added_atom_angstrom": 5.3, "bonds": "O at 2.28, O at 2.31, O at 2.33, O at 2.52, O at 2.93, O at 2.95, O at 2.95 Å"}, {"atom": "La2", "spin": 0.12, "from_the_added_atom_angstrom": 5.0, "bonds": "O at 2.35, O at 2.37, O at 2.43, O at 2.44, O at 2.46, O at 2.75 Å"}], "unpaired_electrons_tried_in_either_method": [1], "starts": {"HSE06": 3, "r²SCAN": 21}, "largest_force_ev_per_angstrom": 0.028, "relaxed_positions_of_atoms_that_moved_over_0.15_angstrom": {"La1": [8.74, 5.47, 0.96], "La2": [9.48, 11.61, 7.84], "La3": [7.61, 2.28, 2.52], "La4": [1.75, 3.39, 6.9], "La7": [7.66, 1.72, 11.21], "La8": [9.92, 2.15, 5.19], "La11": [1.78, -0.02, 9.7], "La14": [8.76, 4.91, 9.07], "La15": [11.71, 7.11, 7.69], "La16": [9.28, 8.87, 5.0], "La18": [1.57, 1.62, 3.21], "La20": [7.86, 5.4, 4.9], "La24": [5.38, -1.06, 9.11], "La25": [11.74, 10.72, 10.66], "La27": [0.64, 10.04, 6.16], "La30": [5.9, 11.99, 1.99], "La33": [8.15, 10.88, 11.4], "La35": [10.38, 11.84, 1.91], "La37": [10.81, 1.99, 8.53], "La38": [-0.35, 4.73, 4.01], "O43": [1.13, 5.42, 5.87], "O45": [12.24, 3.78, 2.08], "O46": [11.36, 1.02, 2.57], "O47": [8.19, 8.55, 11.52], "O49": [8.17, 11.28, 1.34], "O52": [9.28, 3.84, 3.71], "O55": [0.09, 11.59, 8.16], "O56": [12.0, 3.13, 5.16], "O58": [7.48, 10.22, 3.86], "O59": [8.74, 3.79, 6.62], "O61": [3.59, 11.18, 7.49], "O65": [1.03, 6.27, 3.0], "O70": [7.25, 7.34, 6.48], "O71": [13.79, 14.32, 7.26], "O72": [5.38, 10.31, 0.34], "O73": [5.94, 9.46, 9.3], "O74": [6.57, 4.41, 2.86], "O75": [5.98, 1.27, 4.03], "O78": [6.26, 0.97, 0.89], "O79": [5.71, 2.73, 11.59], "O80": [8.73, 0.83, 6.94], "O84": [7.06, 6.63, 9.37], "O85": [1.64, 8.25, 7.0], "O88": [8.71, 0.69, 3.91], "O89": [9.77, -0.53, 12.57], "O90": [9.89, 6.67, 5.01], "O91": [10.55, 9.25, 6.9], "O95": [8.73, 2.49, 9.35], "O97": [7.64, 10.51, 6.83], "O98": [8.86, 3.09, 0.63], "O99": [4.77, 11.18, 4.18], "O102": [9.66, 10.13, 9.66], "O103": [11.43, 4.2, 8.43], "Cl105": [1.29, 12.13, 4.36]}}, {"charge": "−1", "unpaired_electrons": 2, "carriers": "some trapped elsewhere in the film", "lowest_of_the_charges_tried_at_fermi_levels": "above 4.43 eV", "formation_energy_in_hse06_ev": 6.89, "formation_energy_in_r2scan_ev": 5.99, "correction_included_in_hse06_ev": 0.02, "bonds_of_the_added_Cl": "La at 2.83, La at 2.92, La at 3.00, La at 3.08, La at 3.43 Å", "atoms_with_most_spin": [{"atom": "La4", "spin": 0.22, "from_the_added_atom_angstrom": 4.5, "bonds": "O at 2.37, O at 2.39, O at 2.42, O at 2.47, O at 2.56, O at 2.65 Å"}, {"atom": "La27", "spin": 0.18, "from_the_added_atom_angstrom": 2.8, "bonds": "O at 2.21, O at 2.31, O at 2.40, O at 2.59, Cl at 2.83 Å"}, {"atom": "La42", "spin": 0.15, "from_the_added_atom_angstrom": 8.1, "bonds": "O at 2.38, O at 2.38, O at 2.42, O at 2.45, O at 2.48, O at 2.67 Å"}, {"atom": "La16", "spin": 0.13, "from_the_added_atom_angstrom": 5.3, "bonds": "O at 2.27, O at 2.32, O at 2.33, O at 2.55, O at 2.92, O at 2.94, O at 2.95 Å"}], "other_minima": [{"uncorrected_energy_over_this_in_hse06_ev": 0.15, "unpaired_electrons": 0}], "unpaired_electrons_tried_in_either_method": [0, 2], "starts": {"HSE06": 2, "r²SCAN": 18}, "largest_force_ev_per_angstrom": 0.01, "relaxed_positions_of_atoms_that_moved_over_0.15_angstrom": {"La1": [8.73, 5.46, 0.98], "La2": [9.5, 11.6, 7.83], "La3": [7.55, 2.3, 2.53], "La4": [1.81, 3.46, 6.89], "La7": [7.67, 1.71, 11.21], "La8": [9.97, 2.12, 5.11], "La11": [1.75, -0.01, 9.69], "La13": [4.65, 3.45, 4.24], "La14": [8.73, 4.93, 9.08], "La15": [11.68, 7.11, 7.71], "La16": [9.26, 8.89, 5.0], "La18": [1.59, 1.61, 3.21], "La20": [7.91, 5.41, 4.87], "La23": [2.22, 4.87, 1.44], "La25": [11.73, 10.71, 10.66], "La27": [0.65, 10.01, 6.15], "La30": [5.89, 11.99, 2.01], "La34": [2.57, 6.96, 4.84], "La35": [10.35, 11.84, 1.88], "La37": [10.81, 2.08, 8.46], "La38": [-0.35, 4.73, 4.01], "O43": [1.01, 5.44, 5.86], "O45": [12.24, 3.77, 2.05], "O46": [11.31, 1.04, 2.62], "O47": [8.16, 8.54, 11.52], "O52": [9.28, 3.83, 3.66], "O56": [12.02, 3.14, 5.14], "O58": [7.46, 10.26, 3.83], "O59": [8.88, 3.74, 6.62], "O60": [11.77, 2.15, 10.53], "O61": [3.59, 11.19, 7.5], "O65": [1.04, 6.25, 3.0], "O69": [4.37, 7.71, 6.39], "O70": [7.26, 7.34, 6.45], "O71": [13.83, 14.36, 7.28], "O72": [5.35, 10.3, 0.36], "O73": [5.95, 9.49, 9.34], "O74": [6.57, 4.46, 2.84], "O75": [5.95, 1.27, 4.05], "O78": [6.25, 0.96, 0.9], "O79": [5.71, 2.72, 11.56], "O80": [8.8, 0.81, 6.92], "O84": [7.0, 6.63, 9.34], "O85": [1.63, 8.23, 7.02], "O88": [8.66, 0.68, 3.88], "O89": [9.75, -0.53, 12.56], "O90": [9.9, 6.71, 4.96], "O91": [10.54, 9.25, 6.9], "O95": [8.72, 2.5, 9.34], "O97": [7.62, 10.51, 6.82], "O98": [8.84, 3.08, 0.64], "O99": [4.75, 11.17, 4.19], "O102": [9.65, 10.12, 9.66], "O103": [11.38, 4.29, 8.48], "O104": [2.53, 4.23, 9.06], "Cl105": [1.28, 12.12, 4.37]}}]}